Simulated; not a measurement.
{"series": "Ions by the loss of H from the trifluoromethyl compounds CF3X, in the gas", "what_changes": "the group X", "about": "These values are gathered from the members' own records, and the series may have further members that aren't given here. A pair of members is compared in the methods that have both. The methods disagree on it if two put it in opposite orders, each by more than any stated margin, and it's otherwise too close to tell if one is within that margin. Signs are counted likewise. A percentage is null where the mean size is within the margin. Agreement between methods doesn't show that they're right.", "quantities": [{"quantity": "the threshold at 0 K of dissociative attachment, with the electron on what is lost, in eV", "methods_and_checks": ["A threshold is the least energy that an electron has to bring for the parts at rest, with no barrier or resonance calculated, and a negative one means that the step gives out energy. Single points in PySCF, in a triple-zeta basis with diffuse functions (quadruple zeta for CCSD(T)), on ωB97X-D3(BJ) structures, with a shared spin–orbit shift and, unless the value is vertical, zero-point energy. A member may never have been made. Each ion has the lowest form that any start reached. Other isomers weren't searched for, and may lie lower. Thresholds of attachment aren't checked against measurements."], "members": [{"member": "e⁻ + CHF3 → CF3 + H⁻", "ωB97M-V": 3.77, "PBE0-D3(BJ)": 3.74, "r²SCAN-D4": 3.58, "B2GP-PLYP-D3(BJ)": 3.91, "CCSD(T)": 3.82}, {"member": "e⁻ + CH3CF3 → CF3CH2 + H⁻", "ωB97M-V": 3.73, "PBE0-D3(BJ)": 3.76, "r²SCAN-D4": 3.59, "B2GP-PLYP-D3(BJ)": 3.9, "CCSD(T)": 3.78}, {"member": "e⁻ + CF3OH → CF3O + H⁻", "ωB97M-V": 4.24, "PBE0-D3(BJ)": 4.27, "r²SCAN-D4": 4.13, "B2GP-PLYP-D3(BJ)": 4.45, "CCSD(T)": 4.35}, {"member": "e⁻ + CF3SH → CF3S + H⁻", "ωB97M-V": 3.1, "PBE0-D3(BJ)": 3.16, "r²SCAN-D4": 3.07, "B2GP-PLYP-D3(BJ)": 3.23, "CCSD(T)": 3.13}], "agreement": {"margin": 0.05, "all methods": {"on_each_member's_sign": {"agree": 4, "disagree": 0}, "on_each_pair's_order": {"agree": 5, "disagree": 0, "too_close_to_tell": 1}}, "PBE0-D3(BJ) against ωB97M-V": {"on_each_member's_sign": {"agree": 4, "disagree": 0}, "on_each_pair's_order": {"agree": 5, "disagree": 0, "too_close_to_tell": 1}, "mean_difference": 0.0225, "mean_absolute_difference_as_percent_of_the_mean_size": 1.0, "mean_absolute_difference_in_changes_between_members_as_percent_of_their_mean_size": 7.8}, "r²SCAN-D4 against ωB97M-V": {"on_each_member's_sign": {"agree": 4, "disagree": 0}, "on_each_pair's_order": {"agree": 5, "disagree": 0, "too_close_to_tell": 1}, "mean_difference": -0.118, "mean_absolute_difference_as_percent_of_the_mean_size": 3.2, "mean_absolute_difference_in_changes_between_members_as_percent_of_their_mean_size": 14.7}, "B2GP-PLYP-D3(BJ) against ωB97M-V": {"on_each_member's_sign": {"agree": 4, "disagree": 0}, "on_each_pair's_order": {"agree": 5, "disagree": 0, "too_close_to_tell": 1}, "mean_difference": 0.162, "mean_absolute_difference_as_percent_of_the_mean_size": 4.4, "mean_absolute_difference_in_changes_between_members_as_percent_of_their_mean_size": 7.8}, "CCSD(T) against ωB97M-V": {"on_each_member's_sign": {"agree": 4, "disagree": 0}, "on_each_pair's_order": {"agree": 5, "disagree": 0, "too_close_to_tell": 1}, "mean_difference": 0.06, "mean_absolute_difference_as_percent_of_the_mean_size": 1.6, "mean_absolute_difference_in_changes_between_members_as_percent_of_their_mean_size": 6.9}}}, {"quantity": "the threshold at 0 K of dissociative ionisation, in eV", "methods_and_checks": ["A threshold is the least energy that an electron has to bring for the parts at rest, with no barrier or resonance calculated, and a negative one means that the step gives out energy. Single points in PySCF, in a triple-zeta basis with diffuse functions (quadruple zeta for CCSD(T)), on ωB97X-D3(BJ) structures, with a shared spin–orbit shift and, unless the value is vertical, zero-point energy. A member may never have been made. Each ion has the lowest form that any start reached. Other isomers weren't searched for, and may lie lower. The check that follows covers only the members that are marked as within it. On 16 measured thresholds of dissociative ionisation (of halomethanes, three hydrides and three carbonyls), ωB97M-V is off by a mean of 0.25 eV (2.1%), which passes the limit of 3% that was set beforehand, as do its trends."], "members": [{"member": "e⁻ + CHF3 → CF3⁺ + H + 2 e⁻", "note": "It's within the check.", "ωB97M-V": 13.44, "PBE0-D3(BJ)": 13.4, "r²SCAN-D4": 13.38, "B2GP-PLYP-D3(BJ)": 13.49, "CCSD(T)": 13.58}, {"member": "e⁻ + CH3CF3 → CF3CH2⁺ (rearranged) + H + 2 e⁻", "note": "CF3CH2⁺ has 1 stretched or broken C–F bond (2.32 Å) and 1 new C–F contact at a bonding distance (1.34 Å). So this value isn't comparable with an intact ion's.", "ωB97M-V": 13.36, "PBE0-D3(BJ)": 13.29, "r²SCAN-D4": 13.31, "B2GP-PLYP-D3(BJ)": 13.39, "CCSD(T)": 13.53}, {"member": "e⁻ + CF3OH → CF3O⁺ (much stretched) + H + 2 e⁻", "note": "CF3O⁺ has 1 stretched or broken C–O bond (2.03 Å). Without the long bond, its pieces are CF3 (Hirshfeld charge +0.72) and O (Hirshfeld charge +0.28). DFT tends to favour such a sharing of the charge falsely.", "ωB97M-V": 17.78, "PBE0-D3(BJ)": 17.61, "r²SCAN-D4": 17.54, "B2GP-PLYP-D3(BJ)": 17.71, "CCSD(T)": 17.89}, {"member": "e⁻ + CF3SH → CF3S⁺ (rearranged) + H + 2 e⁻", "note": "CF3S⁺ has 1 stretched or broken C–F bond (2.46 Å) and 1 new F–S contact at a bonding distance (1.56 Å). So this value isn't comparable with an intact ion's.", "ωB97M-V": 13.15, "PBE0-D3(BJ)": 13.1, "r²SCAN-D4": 13.04, "B2GP-PLYP-D3(BJ)": 13.16, "CCSD(T)": 13.32}], "agreement": {"margin": 0.05, "all methods": {"on_each_member's_sign": {"agree": 4, "disagree": 0}, "on_each_pair's_order": {"agree": 5, "disagree": 0, "too_close_to_tell": 1}}, "PBE0-D3(BJ) against ωB97M-V": {"on_each_member's_sign": {"agree": 4, "disagree": 0}, "on_each_pair's_order": {"agree": 6, "disagree": 0}, "mean_difference": -0.0825, "mean_absolute_difference_as_percent_of_the_mean_size": 0.6, "mean_absolute_difference_in_changes_between_members_as_percent_of_their_mean_size": 2.9}, "r²SCAN-D4 against ωB97M-V": {"on_each_member's_sign": {"agree": 4, "disagree": 0}, "on_each_pair's_order": {"agree": 6, "disagree": 0}, "mean_difference": -0.115, "mean_absolute_difference_as_percent_of_the_mean_size": 0.8, "mean_absolute_difference_in_changes_between_members_as_percent_of_their_mean_size": 4.4}, "B2GP-PLYP-D3(BJ) against ωB97M-V": {"on_each_member's_sign": {"agree": 4, "disagree": 0}, "on_each_pair's_order": {"agree": 6, "disagree": 0}, "mean_difference": 0.005, "mean_absolute_difference_as_percent_of_the_mean_size": 0.3, "mean_absolute_difference_in_changes_between_members_as_percent_of_their_mean_size": 2.7}, "CCSD(T) against ωB97M-V": {"on_each_member's_sign": {"agree": 4, "disagree": 0}, "on_each_pair's_order": {"agree": 5, "disagree": 0, "too_close_to_tell": 1}, "mean_difference": 0.147, "mean_absolute_difference_as_percent_of_the_mean_size": 1.0, "mean_absolute_difference_in_changes_between_members_as_percent_of_their_mean_size": 1.5}}}, {"quantity": "the threshold at 0 K of dissociative attachment, with the electron on what remains, in eV", "methods_and_checks": ["A threshold is the least energy that an electron has to bring for the parts at rest, with no barrier or resonance calculated, and a negative one means that the step gives out energy. Single points in PySCF, in a triple-zeta basis with diffuse functions (quadruple zeta for CCSD(T)), on ωB97X-D3(BJ) structures, with a shared spin–orbit shift and, unless the value is vertical, zero-point energy. A member may never have been made. Each ion has the lowest form that any start reached. Other isomers weren't searched for, and may lie lower. Thresholds of attachment aren't checked against measurements."], "members": [{"member": "e⁻ + CHF3 → CF3⁻ + H", "ωB97M-V": 2.69, "PBE0-D3(BJ)": 2.82, "r²SCAN-D4": 2.76, "B2GP-PLYP-D3(BJ)": 2.77, "CCSD(T)": 2.77}, {"member": "e⁻ + CH3CF3 → CF3CH2⁻ + H", "ωB97M-V": 3.01, "PBE0-D3(BJ)": 3.03, "r²SCAN-D4": 2.97, "B2GP-PLYP-D3(BJ)": 3.03, "CCSD(T)": 3.08}, {"member": "e⁻ + CF3OH → CF3O⁻ + H", "ωB97M-V": 0.56, "PBE0-D3(BJ)": 0.54, "r²SCAN-D4": 0.45, "B2GP-PLYP-D3(BJ)": 0.47, "CCSD(T)": 0.59}, {"member": "e⁻ + CF3SH → CF3S⁻ + H", "ωB97M-V": 0.53, "PBE0-D3(BJ)": 0.53, "r²SCAN-D4": 0.51, "B2GP-PLYP-D3(BJ)": 0.47, "CCSD(T)": 0.53}], "agreement": {"margin": 0.05, "all methods": {"on_each_member's_sign": {"agree": 4, "disagree": 0}, "on_each_pair's_order": {"agree": 5, "disagree": 1}}, "PBE0-D3(BJ) against ωB97M-V": {"on_each_member's_sign": {"agree": 4, "disagree": 0}, "on_each_pair's_order": {"agree": 5, "disagree": 0, "too_close_to_tell": 1}, "mean_difference": 0.0325, "mean_absolute_difference_as_percent_of_the_mean_size": 2.5, "mean_absolute_difference_in_changes_between_members_as_percent_of_their_mean_size": 4.9}, "r²SCAN-D4 against ωB97M-V": {"on_each_member's_sign": {"agree": 4, "disagree": 0}, "on_each_pair's_order": {"agree": 5, "disagree": 0, "too_close_to_tell": 1}, "mean_difference": -0.025, "mean_absolute_difference_as_percent_of_the_mean_size": 3.5, "mean_absolute_difference_in_changes_between_members_as_percent_of_their_mean_size": 5.9}, "B2GP-PLYP-D3(BJ) against ωB97M-V": {"on_each_member's_sign": {"agree": 4, "disagree": 0}, "on_each_pair's_order": {"agree": 5, "disagree": 0, "too_close_to_tell": 1}, "mean_difference": -0.0125, "mean_absolute_difference_as_percent_of_the_mean_size": 3.7, "mean_absolute_difference_in_changes_between_members_as_percent_of_their_mean_size": 6.2}, "CCSD(T) against ωB97M-V": {"on_each_member's_sign": {"agree": 4, "disagree": 0}, "on_each_pair's_order": {"agree": 5, "disagree": 0, "too_close_to_tell": 1}, "mean_difference": 0.045, "mean_absolute_difference_as_percent_of_the_mean_size": 2.7, "mean_absolute_difference_in_changes_between_members_as_percent_of_their_mean_size": 2.9}}}]}